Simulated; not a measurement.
{"formula": "In2O3", "space_group": "Ia-3", "property": "Seebeck coefficient against doping and temperature", "of": {"carriers": "holes"}, "method": {"name": "Boltzmann equation at a constant relaxation time, on r²SCAN's bands with spin–orbit coupling", "program": "The DFT code and BoltzTraP2 26.3.1", "known_error": "In our only tests with gaps over 1 eV in r²SCAN, on three oxides and TiCoSb, whose gaps reach 2.2 eV, it fell short of all 14 measured coefficients, typically by a third."}, "notes": ["BoltzTraP2 interpolated the bands from 42 k-points that symmetry leaves distinct, and misses further points near the edges by about 2 meV.", "Each mass is that of one parabolic band with as many holes and the same conductivity or Seebeck coefficient.", "While one sign of carrier conducts, the coefficient depends on how the relaxation time changes with energy, and not on its length. The second set of values has scattering in proportion to the density of states, which in doped crystals missed measurements by more, nearly always falling short, and sometimes had the wrong sign.", "Doping only moves the Fermi level in the static crystal's bands, which is crude at 10²¹ per cm³. Phonon drag and polarons are left out, and whether the crystal can be so doped or so heated isn't calculated.", "The remaining notes are on the crystal's structure and ground state.", "The gap of an oxide of Zn, Cd, In or tetravalent Sn in r²SCAN is often half the real one."], "caution": "Some of these results are doubtful; see the notes after them.", "structure": {"cell": {"a": 10.158}, "sites": [["In", "8a", 0, 0, 0], ["In", "24d", 0.2839, 0, 0.25], ["O", "48e", 0.0954, 0.1401, 0.6321]], "relaxed_in": "r²SCAN", "starting_structure": "a measured one from the Crystallography Open Database"}, "values": {"net_doping_per_cm3": [1e+18, 1e+19, 1e+20, 1e+21], "seebeck_coefficient_microvolt_per_K": {"300 K": [807, 609, 410, 213], "600 K": [861, 663, 464, 266], "900 K": [883, 689, 490, 291]}, "seebeck_coefficient_with_scattering_by_density_of_states_microvolt_per_K": {"300 K": [778, 580, 382, 191], "600 K": [843, 645, 446, 249], "900 K": [70, 666, 479, 281]}, "conductivity_over_relaxation_time_1e18_per_ohm_m_s": {"300 K": [0.0047, 0.047, 0.47, 4.6], "600 K": [0.0036, 0.036, 0.36, 3.5], "900 K": [0.0029, 0.029, 0.29, 2.8]}, "fermi_level_below_the_valence_band_top_eV": {"300 K": [-0.18, -0.13, -0.07, 0.0], "600 K": [-0.42, -0.3, -0.18, -0.06], "900 K": [-0.67, -0.49, -0.31, -0.13]}, "conductivity_mass_in_electron_masses": {"300 K": [6.0, 6.0, 6.0, 6.2], "600 K": [7.7, 7.7, 7.7, 8.0], "900 K": [9.8, 9.8, 9.8, 10]}, "seebeck_mass_in_electron_masses": {"300 K": [11, 11, 11, 11], "600 K": [8.6, 8.6, 8.6, 8.3], "900 K": [7.0, 7.0, 7.0, 6.8]}, "highest_power_factor_over_relaxation_time_1e10_W_per_m_K2_s": {"300 K": 21, "600 K": 25, "900 K": 24}, "doping_at_that_power_factor_per_cm3": {"300 K": 1e+21, "600 K": 1e+21, "900 K": 1e+21}, "seebeck_coefficient_at_that_power_factor_microvolt_per_K": {"300 K": 213, "600 K": 266, "900 K": 291}, "gap_of_these_bands_eV": 1.65}, "ground_state": {"method": "r²SCAN", "program": "dft", "energy_above_hull_meV_per_atom": 0, "magnetic_order": "none"}, "notes_on_the_results": {"notes": ["The holes are so heavy that they may hop rather than move in bands, which the calculation assumes.", "The bands have a gap of 1.65 eV, against a gap of 1.66 eV without spin–orbit coupling.", "Within 0.3 eV of their top, the valence bands have maxima at Γ (one valley, shared by 3 bands), at P (2 valleys, 0.09 eV lower), at P (2 valleys, shared by 2 bands, 0.12 eV lower), at P (2 valleys, shared by 2 bands, 0.14 eV lower) and further off at other points. Valleys with a barrier of under 15 meV between them count as one.", "At 900 K and light doping, the undoped crystal's own electrons and holes shrink the second set's values, which then hang on the gap.", "The highest power factor is sought among the dopings of 10¹⁷ to 10²¹ per cm³ that give the coefficient the carriers' own sign, and leave the Fermi level within 0.5 eV of the gap. At 300, 600 and 900 K it is still rising at one of those limits."]}, "run_times": {"this_property": ["r²SCAN+SOC single point with band energies, 3 runs (40 atoms, 3×3×3 k-mesh): from 3.6 min (bands at 11 k-points) to 5.6 min (bands at 40 k-points) on 16 vCPUs, summing to 14 min.", "BoltzTraP2, band interpolation and Boltzmann transport (40 atoms, 27 bands, 42 irreducible k-points): 8 s on 4 vCPUs (Intel Xeon).", "BoltzTraP2, band interpolation and search for valleys (40 atoms, 27 bands, 42 irreducible k-points): 4 s on 4 vCPUs (Intel Xeon).", "Together these used 3.7 vCPU-hours."]}}